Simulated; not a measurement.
{"formula": "Ba2LaNbO6", "space_group": "C2/m", "property": "band gap under pressure", "method": {"name": "r²SCAN, from cells of slightly less and more volume with the shape and atoms relaxed, at 0 K", "program": "dft", "known_error": "In our tests of r²SCAN on nine mostly stiff crystals without moments, the gap's dE/d ln V was on average 1.0 eV from the measured one and its dE/dP 7 meV per GPa, though a soft crystal's error per GPa can be many times that."}, "notes": ["The remaining notes are on the crystal's structure and ground state.", "In a wide-gap oxide of Ti, V, Nb, Ta, Mo or W, the gap in r²SCAN is typically 0 to 15% below the measured edge of absorption, by our tests."], "values": {"gap_slope_with_pressure_meV_per_GPa": 12.0, "gap_slope_with_log_volume_eV": -1.55, "least_direct_gap_slope_with_log_volume_eV": -2.99, "hydrostatic_bulk_modulus_GPa": 128}, "structure": {"cell": {"a": 10.529, "b": 6.093, "c": 6.171, "beta": 125.14}, "sites": [["Ba", "4i", 0.2478, 0, 0.7407], ["La", "2a", 0, 0, 0], ["Nb", "2d", 0, 0.5, 0.5], ["O", "4i", 0.2737, 0, 0.2011], ["O", "8j", 0.0402, 0.2687, 0.3152]], "relaxed_in": "r²SCAN", "starting_structure": "a measured one from the Crystallography Open Database"}, "ground_state": {"method": "r²SCAN", "program": "dft", "energy_above_hull_meV_per_atom": 0, "band_gap_eV": 3.6, "magnetic_order": "none"}, "notes_on_the_results": {"notes": ["With 2% less and more volume (steps of 0.02 in ln V), and the shape and atoms relaxed, the pressure changes by +2.68 and −2.46 GPa, which is a bulk modulus of 128 GPa. Each 1% of volume changes a by 0.34%, b by 0.38% and c by 0.24%, and the angles too.", "The r²SCAN gap changes by +29 meV when squeezed and by −33 meV when stretched, so dE/d ln V is −1.55 eV and dE/dP is 12.0 meV per GPa.", "The least direct gap changes by +60 meV when squeezed and by −60 meV when stretched, so its dE/d ln V is −2.99 eV and its dE/dP is 23.3 meV per GPa."]}, "run_times": {"this_property": ["r²SCAN relaxation in a fixed cell, 7 runs (10 atoms, 6×6×6 k-mesh): from 10 s (3 steps) to 52 s (6 steps) on 16 vCPUs, summing to 2.9 min.", "r²SCAN single point with band energies, 3 runs (10 atoms, bands at 75 k-points): from 9 s (4×4×4 k-mesh) to 10 s (60 k-points) on 4 vCPUs (AMD EPYC), summing to 29 s.", "Together these used 49 vCPU-minutes."]}}